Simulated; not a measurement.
{"fragment": "cyclo[C(CH3)CH2CH2CH2CH2]", "formula": "C6H11", "face": "Al₃Sc(111)", "about": "Part of a network of reactions for the thermal atomic layer deposition of Al3Sc on itself. The slab was cut from the crystal at rev-vdW-DF2's lattice (a = 4.094 Å), and is 7.3 Å thick, with its lowest 50% of atoms held and Al and Sc outermost. In rev-vdW-DF2 it had the lowest surface energy of 9 endings of 5 low-index faces that aren't polar, each in its smallest cell, at chemical potentials midway between those of the film's equilibria with its two neighbouring solids. In rev-vdW-DF2's tests of this slab with Cl, CO and an adatom, a finer k-mesh than the energies' moved an energy of adsorption by up to 0.03 eV (2.3%), a wider cell (where the site was the same) by 0.04 eV (2.8%), and more held layers by 0.11 eV (7.6%), where the percentages are of those energies' mean size.", "method": "Plane-wave PAW DFT. rev-vdW-DF2 made the structures and vibrations, from starts that learned potentials proposed, and r²SCAN+rVV10, optB88-vdW and RPBE are single points on those structures. optB88-vdW is close kin to rev-vdW-DF2, so their agreement shows little, and RPBE has no dispersion, so it binds large fragments too weakly. A star marks what is adsorbed. Each fragment is alone in its cell on a clean face, where a film that grows is crowded and rough. Energies are electronic, with no zero-point energy unless they say so. The slab is Al48Sc16, with its lowest 32 atoms held, in a cell of 1.16 nm² by 25 Å, with a dipole correction. Its k-mesh is 2×2 shifted for structures and 3×3 shifted for energies, which are extrapolated from a Gaussian smearing of 0.2 eV. Each energy had a search for lower electronic states. rev-vdW-DF2's also tested for a magnet, and the other methods have spin only where it found one. Free molecules and solids were relaxed in rev-vdW-DF2 too, in cells and meshes of their own, and each method has one cutoff for them and the slab. Atoms count as bonded within 1.22 times the sum of their covalent radii plus 0.1 Å, and hollows of different stacking aren't told apart. Wavenumbers are with the slab held still, so by the reduced mass the stretch of a bond to one of its atoms is too low, by up to about half where that atom is much the lighter.", "search": "The learned potential PET-MAD relaxed 112 starts, which were made by docking it at random sites. It then tried 96 changes to the lowest. Another learned potential relaxed 144 more starts. DFT relaxed 5 of the proposed structures.", "known_errors": ["Against 9 binding energies of H, O and small molecules on Ru, Rh and Ir, derived from measurements, the mean absolute error was 0.33 eV (29% of the mean size) in rev-vdW-DF2, 0.49 (43%) in r²SCAN+rVV10, 0.33 (29%) in optB88-vdW and 0.29 (25%) in RPBE. In rev-vdW-DF2, all of them were too strong. RPBE's error is mostly that of NH₃ and two alkanes, which it binds too weakly or not at all. In rev-vdW-DF2, 7 differences between them of over 0.2 eV (0.61 on average) were 25% off, and 100% had the right sign. So rev-vdW-DF2 missed our pass mark (0.2 eV and 25%, with differences under 50% off and 85% right in sign). Trends between faces are barely tested. No measured case had a halogen, a precursor or a large ligand, or was on Mo or a compound.", "A random 75 early fragments were searched again, about three times as hard and from another seed. In rev-vdW-DF2 that found a state over 0.1 eV lower (3% of a mean formation energy) in 6 of them, by at most 0.8 eV. The larger ones among them had had about 50 to 65 starts on PET-MAD, where later ones have 112."], "formation_energy_eV": {"reaction": "6 CH4(g) → cyclo[C(CH3)CH2CH2CH2CH2]* + 6.5 H2(g)", "rev-vdW-DF2": 4.27, "r²SCAN+rVV10": 4.9, "optB88-vdW": 4.24, "RPBE": 6.22, "range": "1.98 eV, 40% of their mean size (0.66 eV without RPBE)", "signs": "agree"}, "in_rev-vdW-DF2": {"bonded": "C to 1 Sc; C to 1 Al", "bonds_to_the_slab_Å": {"C1–Sc(s)": [2.65], "C5–Al(s)": [2.17]}, "own_bonds_Å": {"C1–C5": 1.52, "C5–C6": 1.55, "C6–C9": 1.55, "C9–C12": 1.54, "C5–C15": 1.54, "C12–C15": 1.53}, "bader_charge_e": -0.74, "bader_charges_e": {"C1": -0.07, "C5": -0.51, "C6": 0.01, "C9": 0.03, "C12": 0.04, "C15": 0.02}, "work_function_eV": {"clean": 4.43, "with_it": 3.96}, "d_band_centre_of_the_bonded_atoms_when_clean_eV": 1.95, "largest_move_of_a_slab_atom_Å": 0.26, "wavenumbers_cm-1": "49 56 86 99 136 192 229 267 327 372 443 534 600 734 771 819 874 881 903 964 995 1003 1021 1071 1114 1137 1167 1174 1226 1246 1258 1284 1291 1313 1408 1416 1423 1445 1449 1463 2756 2814 2818 2857 2863 2886 2904 2928 2946 2977 2992", "poses_and_their_eV_above_it_on_the_structures_mesh": [["C to 1 Sc; C to 1 Al", 0.0], ["C to 1 Al; C to 1 Sc; H to 1 Sc", 0.01], ["C to 1 Al; C to 1 Sc; H to 1 Sc", 0.02]], "structure_Å": "C1 0.00 0.00 2.49; H2 -0.10 0.24 3.56; H3 -1.04 0.06 2.10; H4 0.62 0.83 2.08; C5 0.63 -1.37 2.28; C6 -0.24 -2.48 2.93; H7 -0.80 -2.03 3.78; H8 -1.01 -2.89 2.26; C9 0.73 -3.57 3.46; H10 0.54 -3.76 4.52; H11 0.59 -4.53 2.93; C12 2.15 -3.01 3.25; H13 2.61 -3.44 2.33; H14 2.84 -3.25 4.07; C15 1.96 -1.51 3.05; H16 1.83 -1.02 4.04; H17 2.82 -1.01 2.57; Sc(s) -0.35 0.61 -0.06; Al(s) 1.10 -1.91 0.24"}, "run_times": ["a search for a fragment's poses with the learned potential PET-MAD (81 atoms): 597 s on 16 vCPUs (AMD EPYC).", "relaxations with a learned potential, and not DFT (81 atoms): 35 s on one shared H100.", "rev-vdW-DF2 relaxation of a slab, 6 runs (64 to 81 atoms): 17 to 228 s each on 16 vCPUs (AMD EPYC).", "rev-vdW-DF2 single point on a slab, with a search for lower electronic states, 3 runs (64 to 81 atoms): 14 to 214 s each on 16 vCPUs (AMD EPYC).", "r²SCAN+rVV10 single point on a slab, with a search for lower electronic states, 2 runs (64 to 81 atoms): 59 to 106 s each on 16 vCPUs (AMD EPYC, Intel Xeon).", "optB88-vdW single point on a slab, with a search for lower electronic states, 2 runs (64 to 81 atoms): 23 to 38 s each on 16 vCPUs (AMD EPYC).", "RPBE single point on a slab, with a search for lower electronic states, 2 runs (64 to 81 atoms): 12 to 20 s each on 16 vCPUs (AMD EPYC).", "rev-vdW-DF2 force constants of an adsorbate by finite differences in the DFT code, 3 runs (81 atoms): 325 to 401 s each on 16 vCPUs (AMD EPYC, Intel Xeon)."]}